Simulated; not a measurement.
{"formula": "SbS24I3", "space_group": "R3m", "property": "effective masses", "method": {"name": "r²SCAN+rVV10 without spin–orbit coupling or phonons, as the bare bands' conductivity masses, averaged over each edge's carriers at 300 K", "program": "The DFT code and BoltzTraP2 26.3.1", "known_error": "We have no test on crystals of molecules, whose masses depend strongly on the functional, and whose real carriers often hop as small polarons."}, "notes": ["A carrier's mass is the harmonic mean over directions.", "The distance to the next band is the least at one k-point, among the states within 0.1 eV of the edge.", "Spin–orbit coupling on its heavy atoms can change the masses markedly.", "Values are capped at 50 mₑ. A heavier mass is only rough, and the interpolation's noise can make it far too light.", "Coordinates of k are in the reciprocal axes of the conventional cell.", "The remaining notes are on the crystal's structure and ground state.", "In a crystal of molecules, the gap in r²SCAN+rVV10 was typically 35 to 45% narrower than by G₀W₀ in our tests."], "caution": "Some of these results are doubtful; see the notes after them.", "values": {"electron_mass_mₑ": 1.9, "electron_masses_by_direction_mₑ": {"in the ab plane": 1.5, "along c": 4.6}, "electron_density_of_states_mass_mₑ": 5.0, "effective_density_of_conduction_states_at_300_K_per_cm3": 2.8e+20, "conduction_bottom_at": "near k = (0, 1, 0.37)", "distance_to_the_next_conduction_band_eV": 0.0, "hole_mass_mₑ": 2.9, "hole_masses_by_direction_mₑ": {"in the ab plane": "over 50", "along c": 0.99}, "hole_density_of_states_mass_mₑ": 6.8, "effective_density_of_valence_states_at_300_K_per_cm3": 4.5e+20, "valence_top_at": "zone-boundary point k = (0.5, 0, 0.5)", "distance_to_the_next_valence_band_eV": 0.0}, "structure": {"cell": {"a": 24.837, "c": 4.33}, "sites": [["Sb", "3a", 0, 0, 0.0201], ["S", "9b", 0.0914, 0.9086, 0.0435], ["S", "9b", 0.2005, 0.7995, 0.0712], ["S", "18c", 0.039, 0.2131, 0.2747], ["S", "18c", 0.0407, 0.4247, 0.7301], ["S", "18c", 0.1175, 0.3681, 0.3007], ["I", "9b", 0.2777, 0.7223, 0.3591]], "relaxed_in": "r²SCAN+rVV10", "starting_structure": "a measured one from the Crystallography Open Database"}, "ground_state": {"method": "r²SCAN+rVV10", "program": "dft", "energy_above_hull_meV_per_atom": 3, "magnetic_order": "none"}, "notes_on_the_results": {"notes": ["Two bands meet at the conduction bottom, to within 5 meV.", "Holes, whose edge lies at the zone-boundary point k = (0.5, 0, 0.5): 58 mₑ in the ab plane and 0.99 along c, with a harmonic mean of 2.88. Their density-of-states mass, with all bands and valleys, is 6.82 mₑ. At the edge's own wavevector, the next band lies 0.02 eV lower. Among the states within 0.1 eV of the edge, that vertical distance falls to zero.", "HSE06 puts the conduction bottom at zone-boundary point k = (0, 1, 0.5), so the electrons' masses may differ from these.", "HSE06 puts the valence top at zone-boundary point k = (0, 1, 0.5), so the holes' masses may differ from these."]}, "run_times": {"this_property": ["r²SCAN+rVV10 single point with band energies, 6 runs (28 atoms, 28 k-points): from 10 s (bands at 1 k-point) to 2.3 min (bands at 320 k-points) on 16 vCPUs, summing to 7.8 min.", "BoltzTraP2, band interpolation and Boltzmann transport (28 atoms, 11 bands, 365 irreducible k-points): 5 s on 4 vCPUs (AMD EPYC).", "Together these used 2.1 vCPU-hours."]}}